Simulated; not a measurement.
{"material": "amorphous SiO₂/largely crystalline HfO₂ with an oxide layer of 75% Sc and 25% Mo", "family": "dipole layers between amorphous silica and largely crystalline hafnia", "design": {"dopant": "Sc", "codopant": "Mo", "share": 25}, "added_cations_1e14_per_cm2": {"Mo": 1.81, "Sc": 5.44}, "method": "Learned potentials made this structure. NEP89 quenched the two films, and PET-MAD relaxed them, and then, with every mass set to 25 u, melted the middle of the stack at 5000 K, held it at 3200 K for 4.5 ps, cooled it to 1400 K in 9 ps and then to 100 K, and relaxed it. r²SCAN at 500 eV (PAW, Γ point, dipole correction) then relaxed it for up to 12 steps, towards 0.12 eV/Å. Atoms tagged 0 stayed where the potentials put them, and those tagged 2 moved as one body. The undoped stacks' and crystalline oxides' values were calculated beforehand in the DFT code, with the same PAW files. A threshold shift is the vacuum step of a blank, which is the same stack with a layer of HfO₂, less this stack's.", "check_against_measurements": "This method missed its check: for six elements, differences between mean shifts were 0.32 V off, where 0.25 was allowed and predicting no change gives 0.44. That supports a large change's direction, and not its size. The other quantities are unchecked. No measured shift was compared for Mo. Measured with Sc alone, in other stacks: −0.05 V for a whole film of its oxide, with fixed charge taken out (Adachi et al., ECS Transactions 11(4), 157, 2007).", "limits": "There is no silicon channel, gate metal or fixed charge, and the layer was put at the interface by hand. The potentials have no explicit long-range electrostatics. PET-MAD's energies favour large dipoles more than r²SCAN's do, so it probably exaggerates differences between layers. The slab's free faces can set its gap. The melt's height is fixed by an assumed volume for each oxide, which the added thickness mostly repeats.", "note": "This is one small glass. Its step scatters from glass to glass by 0.6 to 1.2 V, depending on the layer, so only the mean of many is a prediction. A state's shares are as the DFT code divides it among the atoms, and another division would give other shares.", "zero_of_the_shifts": "The blank only adds HfO₂ to HfO₂, which should shift nothing, yet its vacuum step lies 0.26 ± 0.05 V from that of the stack with no layer, for an unknown cause. So the zero of these shifts is unsure by about that much, and those from the blank were mostly more negative than the measured ones. This layer's mean shift is negative from the blank and positive from the stack with no layer, so the calculation doesn't show which way it moves a threshold.", "threshold_shift_of_all_cells_V": {"mean": -0.052, "standard_error": 0.078, "cells": 125, "mean_from_the_stack_with_no_layer": 0.204}, "r2SCAN": {"vacuum_step_hafnia_less_silica_eV": 0.397, "slab_gap_eV": 1.588, "highest_filled_state_shares": {"O": 0.96, "Si": 0.0, "Hf": 0.04, "Mo": 0.0, "Sc": 0.0}, "lowest_empty_state_shares": {"O": 0.39, "Si": 0.01, "Hf": 0.01, "Mo": 0.57, "Sc": 0.02}, "threshold_shift_V": -1.499, "largest_force_left_eV_per_angstrom": 0.779, "dopants": {"Mo": {"effective_coordination_number": 4.22, "oxygen_bond_angstrom": 1.818, "share_of_its_oxygens_on_Si": 0.2, "share_of_its_oxygens_on_Hf": 0.5}, "Sc": {"effective_coordination_number": 4.72, "oxygen_bond_angstrom": 2.072, "share_of_its_oxygens_on_Si": 0.29, "share_of_its_oxygens_on_Hf": 0.58}}, "Si_O_Si_bridges": 42, "oxygens_on_one_Si": 12, "O_O_bonds": 0}, "structure_from_the_learned_potentials": {"cell_angstrom": [10.5, 10.5, 29.0], "elements": "O Si O Si O O Si Si O Si O Si O O O O Si O O O O Si Si O O O Si O O O O O Si O O O O Si O O O O Si O O Si Si Si O O O Si O O Si O O O O O O Si Si O O O O O Si Si Si Si O O O O O Hf O Hf O Hf O O O O Hf O O O Hf O O O Hf Hf O O O O O Hf O O O Hf O O O O O Hf Hf Hf Hf Hf Hf O O Hf O O O O Hf Hf O Hf O O Hf O Hf O O O O Hf Hf Hf O O O O Mo O O O Sc O O O Sc Mo O O Sc O Sc O O Sc O Sc O O O", "tags": "11000111100000111010100001100110101010001001010000001100100111111111110012121112111122121221121111122122122212211212212221221212222211112212121111111111111111111111111", "positions_angstrom": [[9.29, 9.169, 12.165], [5.413, 2.599, 12.318], [5.775, 4.204, 5.421], [0.482, 7.724, 6.064], [7.397, 4.171, 7.431], [2.677, 3.573, 9.814], [5.58, 10.258, 10.847], [1.358, 5.691, 17.067], [6.738, 3.495, 11.978], [7.151, 4.893, 5.984], [1.87, 5.605, 8.299], [2.647, 4.184, 8.31], [4.549, 8.046, 6.322], [10.038, 4.964, 7.296], [6.973, 2.683, 9.51], [7.389, 5.204, 10.06], [6.527, 6.493, 9.603], [0.224, 9.252, 5.52], [7.716, 7.637, 9.547], [6.677, 8.81, 7.435], [5.268, 1.231, 11.397], [1.114, 0.074, 5.972], [10.056, 5.0, 5.664], [2.691, 8.866, 8.225], [0.391, 0.531, 7.341], [1.92, 2.887, 12.428], [2.742, 3.83, 11.421], [0.072, 7.45, 7.64], [1.223, 1.496, 5.191], [0.111, 6.137, 9.955], [0.105, 1.194, 12.15], [8.544, 4.627, 5.16], [2.806, 8.944, 9.84], [0.797, 4.043, 5.184], [2.019, 0.462, 13.7], [3.434, 2.932, 5.475], [6.752, 10.139, 9.719], [5.918, 7.465, 6.953], [4.088, 4.281, 7.574], [10.306, 6.548, 5.182], [4.55, 7.274, 13.024], [8.363, 1.619, 7.526], [0.286, 5.98, 8.32], [0.689, 7.45, 12.062], [2.669, 10.062, 6.026], [7.564, 3.693, 10.634], [9.507, 0.617, 8.148], [7.537, 9.067, 8.78], [5.611, 6.534, 8.245], [2.092, 7.518, 6.012], [8.942, 9.605, 8.253], [4.738, 3.371, 6.378], [8.085, 1.062, 11.867], [9.785, 1.104, 9.672], [7.131, 2.637, 7.915], [1.788, 3.089, 7.438], [9.125, 3.282, 10.937], [5.706, 2.26, 7.148], [6.842, 6.506, 6.016], [4.408, 9.336, 14.981], [4.272, 9.54, 10.241], [9.379, 1.654, 11.128], [5.908, 7.621, 12.162], [7.226, 6.987, 12.736], [4.267, 3.658, 11.856], [5.502, 6.97, 10.748], [6.102, 9.286, 12.125], [1.697, 9.767, 10.654], [1.161, 1.787, 13.306], [1.424, 6.559, 10.946], [1.808, 2.898, 5.8], [3.081, 8.616, 6.66], [1.488, 9.452, 16.574], [1.938, 9.005, 23.836], [7.27, 3.141, 19.11], [5.439, 9.003, 23.832], [5.465, 5.477, 20.285], [0.267, 6.477, 19.67], [3.641, 8.331, 19.603], [3.689, 2.605, 23.398], [4.735, 2.174, 18.69], [2.124, 9.095, 18.554], [5.465, 2.266, 13.862], [9.047, 8.176, 16.758], [3.692, 4.075, 22.007], [7.191, 4.074, 22.016], [5.417, 5.539, 16.756], [1.947, 6.562, 23.781], [1.725, 10.44, 19.972], [0.188, 4.078, 22.02], [7.188, 2.601, 23.403], [7.465, 5.687, 17.674], [5.505, 10.426, 20.173], [8.938, 6.561, 23.788], [3.712, 6.305, 19.625], [0.276, 1.367, 19.576], [0.118, 8.375, 19.118], [7.377, 8.342, 19.313], [1.923, 5.479, 20.237], [1.942, 3.754, 23.828], [7.193, 1.348, 21.817], [5.415, 9.206, 18.599], [3.697, 6.603, 21.822], [0.181, 1.352, 21.822], [8.909, 5.618, 20.039], [5.441, 5.192, 22.304], [0.186, 9.323, 22.022], [7.192, 6.601, 21.825], [10.42, 5.454, 17.908], [3.687, 9.323, 22.015], [8.937, 3.752, 23.836], [8.795, 4.028, 18.253], [9.591, 1.362, 15.816], [3.69, 7.854, 23.409], [0.103, 8.34, 15.526], [0.188, 7.856, 23.416], [8.939, 5.193, 22.312], [8.688, 3.025, 16.54], [5.44, 1.309, 23.768], [7.189, 7.853, 23.412], [3.688, 1.348, 21.816], [8.881, 0.372, 20.057], [7.191, 9.32, 22.018], [5.44, 6.559, 23.782], [7.933, 6.648, 15.677], [0.187, 2.605, 23.406], [7.844, 1.147, 14.897], [5.44, 10.437, 22.299], [0.191, 6.604, 21.83], [8.937, 9.004, 23.84], [1.937, 10.44, 22.305], [5.436, 3.751, 23.829], [7.059, 6.454, 19.611], [9.905, 10.065, 14.603], [2.043, 6.837, 18.147], [5.35, 7.076, 18.323], [1.937, 1.313, 23.773], [8.937, 10.441, 22.306], [6.952, 1.298, 19.644], [1.942, 5.194, 22.306], [2.069, 2.419, 18.834], [8.935, 1.31, 23.779], [5.205, 3.582, 16.456], [3.135, 1.901, 16.38], [3.731, 7.789, 14.549], [2.104, 4.322, 16.866], [7.016, 4.932, 15.232], [10.035, 3.126, 19.433], [8.832, 9.449, 18.426], [0.355, 2.304, 14.597], [7.005, 0.037, 18.044], [9.303, 7.241, 14.279], [9.154, 7.274, 12.291], [3.442, 2.971, 17.834], [2.637, 7.385, 10.291], [4.089, 4.821, 18.244], [0.824, 9.57, 12.37], [0.915, 6.533, 15.789], [2.928, 0.13, 15.716], [6.209, 7.386, 15.734], [2.089, 8.273, 14.116], [6.663, 2.944, 15.304], [3.763, 6.482, 15.741], [8.101, 10.327, 13.345], [2.094, 5.286, 11.658], [3.826, 9.871, 17.544], [10.061, 0.634, 17.71]]}, "structure_after_r2SCAN": {"cell_angstrom": [10.5, 10.5, 29.0], "elements": "O Si O Si O O Si Si O Si O Si O O O O Si O O O O Si Si O O O Si O O O O O Si O O O O Si O O O O Si O O Si Si Si O O O Si O O Si O O O O O O Si Si O O O O O Si Si Si Si O O O O O Hf O Hf O Hf O O O O Hf O O O Hf O O O Hf Hf O O O O O Hf O O O Hf O O O O O Hf Hf Hf Hf Hf Hf O O Hf O O O O Hf Hf O Hf O O Hf O Hf O O O O Hf Hf Hf O O O O Mo O O O Sc O O O Sc Mo O O Sc O Sc O O Sc O Sc O O O", "tags": "11000111100000111010100001100110101010001001010000001100100111111111110012121112111122121221121111122122122212211212212221221212222211112212121111111111111111111111111", "positions_angstrom": [[9.09, 9.075, 11.804], [5.267, 2.552, 12.2], [5.775, 4.204, 5.421], [0.482, 7.724, 6.064], [7.397, 4.171, 7.431], [2.624, 3.579, 9.813], [5.463, 10.316, 10.726], [0.758, 5.38, 16.902], [6.597, 3.473, 11.937], [7.151, 4.893, 5.984], [1.87, 5.605, 8.299], [2.647, 4.184, 8.31], [4.549, 8.046, 6.322], [10.038, 4.964, 7.296], [6.956, 2.719, 9.493], [7.369, 5.246, 10.15], [6.498, 6.509, 9.623], [0.224, 9.252, 5.52], [7.71, 7.635, 9.564], [6.677, 8.81, 7.435], [5.112, 1.326, 11.1], [1.114, 0.074, 5.972], [10.056, 5.0, 5.664], [2.691, 8.866, 8.225], [0.391, 0.531, 7.341], [1.763, 2.834, 12.408], [2.608, 3.798, 11.432], [0.072, 7.45, 7.64], [1.223, 1.496, 5.191], [0.042, 6.12, 9.939], [-0.048, 1.145, 12.106], [8.544, 4.627, 5.16], [2.705, 8.926, 9.842], [0.797, 4.043, 5.184], [1.832, 0.349, 13.579], [3.434, 2.932, 5.475], [6.68, 10.12, 9.66], [5.918, 7.465, 6.953], [4.088, 4.281, 7.574], [10.306, 6.548, 5.182], [4.168, 7.398, 12.86], [8.363, 1.619, 7.526], [0.286, 5.98, 8.32], [0.549, 7.428, 12.034], [2.669, 10.062, 6.026], [7.504, 3.695, 10.658], [9.507, 0.617, 8.148], [7.537, 9.067, 8.78], [5.611, 6.534, 8.245], [2.092, 7.518, 6.012], [8.942, 9.605, 8.253], [4.738, 3.371, 6.378], [7.941, 1.048, 11.706], [9.779, 1.158, 9.638], [7.131, 2.637, 7.915], [1.788, 3.089, 7.438], [9.054, 3.29, 10.968], [5.706, 2.26, 7.148], [6.842, 6.506, 6.016], [4.167, 9.128, 15.221], [4.183, 9.51, 10.201], [9.278, 1.649, 11.083], [5.585, 7.772, 12.177], [6.896, 7.284, 12.95], [4.128, 3.672, 11.892], [5.505, 7.01, 10.771], [5.92, 9.403, 12.062], [1.581, 9.721, 10.637], [1.002, 1.711, 13.276], [1.347, 6.544, 10.962], [1.808, 2.898, 5.8], [3.081, 8.616, 6.66], [0.836, 9.259, 16.457], [1.189, 8.702, 23.64], [6.798, 2.813, 18.974], [4.689, 8.7, 23.636], [4.75, 5.169, 20.082], [-0.442, 6.184, 19.483], [2.936, 8.003, 19.452], [2.94, 2.302, 23.202], [4.259, 1.92, 18.525], [1.423, 8.805, 18.416], [5.322, 1.991, 13.659], [8.395, 7.918, 16.209], [2.942, 3.772, 21.812], [6.441, 3.771, 21.821], [4.927, 5.273, 16.603], [1.198, 6.259, 23.585], [0.982, 10.157, 19.795], [-0.561, 3.775, 21.824], [6.438, 2.298, 23.207], [6.75, 5.296, 17.596], [4.77, 10.098, 20.008], [8.188, 6.258, 23.592], [3.013, 5.991, 19.419], [-0.525, 1.022, 19.449], [-0.616, 8.058, 18.851], [6.736, 8.019, 19.06], [1.21, 5.184, 20.03], [1.193, 3.451, 23.632], [6.443, 1.046, 21.621], [4.716, 8.899, 18.466], [2.947, 6.3, 21.626], [-0.568, 1.049, 21.626], [8.23, 5.292, 19.851], [4.692, 4.889, 22.109], [-0.563, 9.02, 21.827], [6.442, 6.298, 21.63], [9.778, 5.214, 17.684], [2.938, 9.02, 21.82], [8.187, 3.449, 23.64], [8.223, 3.759, 18.044], [9.296, 1.1, 15.668], [2.94, 7.551, 23.213], [-0.32, 8.025, 15.282], [-0.561, 7.554, 23.22], [8.189, 4.89, 22.116], [8.292, 2.679, 16.372], [4.69, 1.006, 23.572], [6.439, 7.55, 23.216], [2.938, 1.045, 21.621], [8.165, 0.045, 19.834], [6.441, 9.018, 21.822], [4.691, 6.256, 23.586], [7.391, 6.531, 14.864], [-0.562, 2.302, 23.21], [7.621, 0.836, 14.699], [4.69, 10.134, 22.103], [-0.559, 6.301, 21.635], [8.187, 8.702, 23.644], [1.188, 10.138, 22.109], [4.687, 3.448, 23.633], [6.37, 6.133, 19.43], [9.724, 9.81, 14.234], [1.404, 6.548, 17.967], [4.674, 6.813, 18.121], [1.187, 1.01, 23.577], [8.188, 10.138, 22.11], [6.112, 1.062, 19.393], [1.192, 4.891, 22.11], [1.579, 2.068, 18.627], [8.185, 1.007, 23.583], [4.975, 3.376, 16.168], [2.743, 1.637, 16.163], [3.546, 7.576, 14.63], [1.469, 3.976, 16.744], [7.043, 4.652, 14.835], [9.579, 2.86, 19.128], [8.115, 9.154, 18.149], [0.141, 2.109, 14.568], [6.262, -0.261, 17.849], [9.143, 6.933, 13.805], [9.001, 7.206, 11.872], [2.874, 2.665, 17.65], [2.551, 7.355, 10.278], [3.518, 4.517, 17.98], [0.61, 9.528, 12.364], [0.42, 6.222, 15.592], [2.457, -0.233, 15.619], [5.439, 6.842, 15.258], [1.894, 8.211, 14.269], [6.471, 2.713, 15.124], [3.148, 6.197, 15.661], [7.913, 10.169, 13.09], [1.961, 5.253, 11.67], [3.115, 9.63, 17.49], [9.411, 0.289, 17.535]]}, "run_times": ["melt and quench of 2 cells with the learned potential PET-MAD, 64 runs (167 atoms): 2,486 to 5,265 s each on 4 vCPUs (AMD EPYC, Intel Xeon).", "r²SCAN relaxation, 127 runs (167 atoms): 100 to 968 s each on 16 vCPUs (AMD EPYC, Intel Xeon).", "HSE06 single point, 4 runs (167 atoms): 435 to 449 s each on 16 vCPUs (AMD EPYC)."]}